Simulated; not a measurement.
{"material": "amorphous Ge₆₇Ta₁₆Ti₁₀Al₇ oxide", "family": "optical oxide films and glasses", "design": {"base": "Ge", "second": "Al", "second_percent": 7, "third": "Ti", "third_percent": 10, "fourth": "Ta", "fourth_percent": 16}, "nominal_atomic_percent": {"Al": 2.3, "Ge": 22.0, "O": 67.16, "Ta": 5.25, "Ti": 3.28}, "method": "The learned potential PET-MAD-S 1.6 cooled 6 melts of about 100 atoms (starting temperature 3200 to 3800 K) at 71 to 83 K/ps, with its pressure corrected to DFT's, to 45% of their starting temperature, and then to 300 K in a few ps. r²SCAN+rVV10 then relaxed each glass's atoms and volume at 0 K. Springs kept the hot anions from pairing. So fast a quench leaves more disorder than a real glass has, and the composition may really crystallise or unmix. VASP then calculated the cells in r²SCAN+rVV10 at one k-point, without spin. A cell counts as relaxed if no force is over 0.15 eV/Å. A learned potential proposes how the ions follow a strain or a field, and directions in which it slides are pinned. That can leave one cell's modulus a fifth too high. The moduli are Voigt's averages, an upper bound. Neighbours are counted within 1.32 times the cation's usual distance to its three nearest anions, and their means are over the cations. The mean bond length averages each kind of bond's median. The formation energy is from the elements' crystals and molecules, whose runs had their own cutoff and k-meshes, with no correction. The electrons' responses are plain r²SCAN's. The spectrum is of independent electrons on a finer mesh, with the empty bands raised by HSE06's shift. Tauc's line is fitted where α is 30,000 to 200,000 per cm, and no gap is given where it ends well below the cells' lowest transitions. The index is at 633 nm, from ε∞ in a finite field, with that spectrum's dispersion.", "check_against_measurements": {"summary": "Against measurements on dense films and bulk glasses of oxides and oxynitrides, this method's mean error, and its root-mean-square error in a change, were: density 1% low and 5% (45 cases); Young's modulus 18% low and 21% (29 cases); index 1% high and 3% (34 cases); dielectric constant κ 3% low and 37% (76 cases); Tauc gap 13% low and 23% (31 cases, and 1 with no value). Over amorphous materials of all sorts, they were 1% high and 2% for 50 bond lengths, and 1% high and 13% for 53 coordination numbers. No formation energy or thermal conductivity was compared.", "properties": {"density": {"bar": "met", "least_change_taken_as_resolved": "12%"}, "Young's modulus": {"bar": "missed, with an error in a change of 21% (23% among films), against a bar of 11% and 64% for predicting no change", "least_change_taken_as_resolved": "26%"}, "refractive index": {"bar": "missed, with an error in a change of 4.1% among films, against a bar of 3.5% and 19% for predicting no change", "least_change_taken_as_resolved": "7%"}, "dielectric constant κ": {"bar": "missed, with an error in a change of 37% (45% among films), against a bar of 15% and 90% for predicting no change", "least_change_taken_as_resolved": "57%"}, "Tauc gap": {"bar": "missed, with an error in a change of 23%, against a bar of 9% and 39% for predicting no change", "least_change_taken_as_resolved": "26%"}, "mean bond length": {"bar": "missed, with an error in a change of 2.7% among films, against a bar of 2% and 22% for predicting no change", "least_change_taken_as_resolved": "4%"}, "mean coordination number": {"bar": "missed, with an error in a change of 13% (15% among films), against a bar of 10% and 69% for predicting no change", "least_change_taken_as_resolved": "17%"}}}, "density_g_per_cm3": {"mean": 4.429, "standard_error": 0.045, "cells": 6}, "youngs_modulus_gpa": {"mean": 63.589, "standard_error": 2.472, "cells": 6}, "refractive_index": {"mean": 1.778, "standard_error": 0.008, "cells": 4}, "static_dielectric_constant": {"mean": 8.106, "standard_error": 0.194, "cells": 4}, "tauc_gap_ev": {"mean": 4.925, "standard_error": 0.102, "cells": 4}, "mean_coordination": {"mean": 4.452, "standard_error": 0.032, "cells": 6}, "mean_bond_length_angstrom": {"mean": 1.803, "standard_error": 0.002, "cells": 6}, "formation_energy_ev_per_atom": {"mean": -2.182, "standard_error": 0.005, "cells": 6}, "reuss_lower_bound_on_youngs_modulus_gpa": 56.403, "neighbours": {"Al": {"O": {"number": 4.143, "median_distance_angstrom": 1.765}}, "Ge": {"O": {"number": 4.167, "median_distance_angstrom": 1.757}}, "O": {"Al": {"number": 0.144, "median_distance_angstrom": 1.765}, "Ge": {"number": 1.365, "median_distance_angstrom": 1.757}, "Ta": {"number": 0.442, "median_distance_angstrom": 1.935}, "Ti": {"number": 0.226, "median_distance_angstrom": 1.85}}, "Ta": {"O": {"number": 5.562, "median_distance_angstrom": 1.935}}, "Ti": {"O": {"number": 4.789, "median_distance_angstrom": 1.85}}}, "spectrum": {"note": "Near and below the gap it includes the defect states that so fast a quench leaves.", "photon_energy_ev": [3.9, 4.4, 4.9, 5.4, 5.9, 6.4, 6.9, 7.4, 7.9], "epsilon_2": [0.0, 0.001, 0.026, 0.278, 1.026, 1.901, 2.45, 2.848, 2.883]}, "notes_on_the_results": {"remarks": ["HSE06's highest filled and lowest empty levels at Γ, which may be a defect's, lie 4.57, 5.00, 4.35, 4.90 eV apart in the cells. It puts the six levels on each side of the gap 1.28 eV further apart, on average, than r²SCAN does.", "Tauc's line is fitted to the cells' mean r²SCAN spectrum of independent electrons, raised by that much, where α is 30,000 to 200,000 cm⁻¹. α first reaches 10,000 cm⁻¹ at 5.15 eV and 100,000 cm⁻¹ at 5.75 eV.", "The cells' own indices are 1.784, 1.775, 1.795, 1.757, and those cells' mean density is 4.371 g/cm³."]}, "run_times": ["melt and quench on the learned potential PET-MAD-S 1.6 (with VASP's single points, to correct its pressure), 6 runs (97 to 101 atoms): 5,868 to 7,641 s each on 4 vCPUs (Intel Xeon).", "r²SCAN+rVV10 relaxation in VASP, 6 runs (97 to 101 atoms): 1,033 to 4,757 s each on 16 vCPUs (AMD EPYC, Intel Xeon).", "r²SCAN response to a field in VASP, 4 runs (97 to 101 atoms): 1,451 to 3,905 s each on 16 vCPUs (AMD EPYC, Intel Xeon).", "r²SCAN response to a field in VASP (again, by damped steps, as the Born charges had missed their sum rule) (100 atoms): 2,806 s on 16 vCPUs (Intel Xeon).", "r²SCAN+rVV10 force constants in VASP, 4 runs (97 to 101 atoms): 945 to 2,093 s each on 16 vCPUs (AMD EPYC, Intel Xeon).", "r²SCAN+rVV10 elastic constants in VASP, 6 runs (97 to 101 atoms): 1,925 to 3,118 s each on 16 vCPUs (AMD EPYC, Intel Xeon).", "HSE06 levels in VASP, 4 runs (97 to 101 atoms): 328 to 445 s each on 16 vCPUs (AMD EPYC, Intel Xeon).", "r²SCAN optical spectrum in VASP, 4 runs (97 to 101 atoms): 662 to 2,069 s each on 16 vCPUs (AMD EPYC, Intel Xeon)."]}